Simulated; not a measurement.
{"formula": "La3IrZn", "space_group": "Fmmm", "property": "Bader charges", "method": {"name": "r²SCAN, with Bader's analysis of the density", "program": "our DFT code", "known_error": "In our tests on over 100 crystals, our DFT code's and VASP's mean charges of an element differed by 0.01 e in the median, and by about 0.3 e at most, in perchlorates, where our DFT code's match a calculation with all the electrons."}, "notes": ["Sites are numbered by element in the order of the structure's list, and are given only where an element's atoms differ by 0.05 e or more.", "A Bader charge is not an oxidation state: in a salt it's usually smaller, and in an alloy it also counts how the atoms share the space.", "Our own script averages the atoms' charges, and gives any maximum of the density on a bond between two like atoms of a non-metal or metalloid to those atoms.", "Electrons between the atoms, as in an electride, count as an atom's unless the density has a maximum there.", "The values leave out spin–orbit coupling."], "values": {"mean_charges_e": {"La": 1.04, "Ir": -1.9, "Zn": -1.23}, "charges_of_unlike_sites_e": {"La1": 1.2, "La2": 0.96}, "mean_basin_volumes_Å3": {"La": 25.4, "Ir": 29.4, "Zn": 28.3}}, "structure": {"cell": {"a": 6.607, "b": 9.783, "c": 16.586}, "sites": [["La", "8i", 0, 0, 0.2006], ["La", "16m", 0, 0.193, 0.4019], ["Ir", "8f", 0.25, 0.25, 0.25], ["Zn", "8g", 0.1853, 0, 0]], "relaxed_in": "r²SCAN", "starting_structure": "a calculated one from the Alexandria database"}, "ground_state": {"method": "r²SCAN", "program": "our DFT code", "energy_above_hull_meV_per_atom": 59, "magnetic_order": "none"}, "run_times": {"this_property": ["Our DFT code, r²SCAN single point with Bader charges (10 atoms, 300 k-points): 43 s on 4 vCPUs (AMD EPYC)."]}}